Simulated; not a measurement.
{"formula": "Ca3Al2O6", "space_group": "I4/mmm", "property": "point defect", "of": {"defect": "Si on Al's site"}, "method": {"name": "r²SCAN supercell at one k-point, searched from several starting structures in PBEsol, relaxed in VASP, given its energies by single points in our DFT code, corrected for its size, and set against HSE06's band edges", "program": "VASP 6.6.1 for the supercells' structures, with our DFT code for their energies, our DFT code for the band edges and the permittivity, and pydefect 0.10.1 for the correction", "known_error": "Twenty donors' levels were 0.15 eV from measured ones on average, but the seven deeper than 0.1 eV were 0.4 off and the worst 1.4; formation energies were 0.5 eV off for Schottky and Frenkel pairs, nearly all in halides, and a like calculation of neutral oxygen vacancies was 0.8 eV off. All those tests but the oxygen vacancies' had VASP's energies for the supercells, and not our DFT code's. The cells weren't relaxed again in our DFT code, which would usually change the energies only slightly."}, "notes": ["Charges from +1 to −1 were calculated, in a supercell of 99 atoms whose images lie 11.0 Å apart. There, at one mean-value k-point, away from Γ, VASP relaxed eleven defect structures with PBEsol, and then, with r²SCAN, the best at each charge that the defect held. A relaxation stops, often at its first step in the second functional, once it is predicted to gain under 4 meV more in the first or 8 meV in the second, and that gain is counted. One that runs out of steps may have up to 50 meV left. The size correction (after Kumagai and Oba) uses a static permittivity of 12.1 to 17.3 by axis.", "The remaining notes are on the crystal's structure and ground state.", "The gap in r²SCAN is typically 20 to 30% too narrow, by our tests."], "caution": "Some of these results are doubtful; see the notes after them.", "values": {"host_band_gap_eV": 4.21, "stable_charges": null, "transition_levels": [{"charges": "+1/0", "above_valence_band_eV": null, "below_conduction_band_eV": null}], "formation_energy_with_fermi_level_at_valence_band_top_eV": {"+1": -1.91, "0": null}, "formation_energy_with_fermi_level_in_mid_gap_eV": 0.19, "growth_for_these_energies": {"favours_the_defect": "most", "chemical_potentials_from_elements_at_0_K_eV": {"Si": -0.03, "Al": -0.66}, "in_equilibrium_with": ["the phases into which the crystal would decompose, in its place", "solid CaO from the Materials Project", "solid Ca₂Al₂O₅ from the Materials Project", "solid CaSi₂ from the Materials Project", "solid Ca₂SiO₄ from the Materials Project"]}}, "structure": {"cell": {"a": 3.655, "c": 18.892}, "sites": [["Ca", "2a", 0, 0, 0], ["Ca", "4e", 0, 0, 0.1829], ["Al", "4e", 0, 0, 0.3975], ["O", "4e", 0, 0, 0.3031], ["O", "8g", 0, 0.5, 0.0832]], "relaxed_in": "r²SCAN", "starting_structure": "a calculated one from the Open Quantum Materials Database"}, "ground_state": {"method": "r²SCAN", "program": "our DFT code", "energy_above_hull_meV_per_atom": 42, "magnetic_order": "none"}, "notes_on_the_results": {"notes": ["Aligned by the mean electrostatic potential, HSE06's valence-band top lies 0.82 eV below r²SCAN's, and its conduction-band bottom 0.18 eV above r²SCAN's, whose gap is 3.21 eV with the supercell's settings. Unless it is said below, a deep level stays put while those edges move, so its depth changes by that edge's shift.", "The formation energies and levels are from single points in our DFT code with r²SCAN, at the same k-point, on the structures that VASP relaxed: the perfect cell's and the defect's at charges of +1, 0 and −1. The elements' energies are our DFT code's too, as the chemical potentials are. The structures, the spins, the orbitals that decide which states count and the trapped electron's binding are VASP's. So are r²SCAN's own gap and band edges above.", "The level (+1/0) isn't settled: at a charge of 0, the search for a trapped electron found only one that has at most a quarter of its orbital on any one atom, and whose depth this method can't give. Such a carrier can still be a small polaron that one atom shares with its neighbours. By r²SCAN or r²SCAN+rVV10, with the self-interaction taken out, most that we examined had over two thirds of their orbital on seven atoms. Whatever that state's energy, the charges +1 and −1 cross 3.64 eV above the valence-band top and 0.56 eV below the conduction-band bottom, so the donor level is at least that deep.", "At a charge of +1, it has 5 O at 1.67 to 1.77 Å, where Al had 5 O at 1.78 to 1.86 Å. At a charge of −1, it has 5 O at 1.85 Å, where Al had 5 O at 1.78 to 1.86 Å, and lies 0.3 Å off the site.", "These energies put the crystal 42 meV per atom above its competing phases of other formulas, so it is taken as level with them, which narrows the chemical potentials' range or fixes them.", "These further numbers aren't settled. A state at a charge of 0 isn't counted, since a carrier might trap itself more deeply. If it is counted, then by r²SCAN's own states, at +1, 0 and −1, (+1/0) lies 0.67 eV below the conduction-band bottom, and (0/−1) lies 0.46 eV below the conduction-band bottom. At a charge of 0 the search for a trapped electron found one that is bound by 1.14 eV, but only 20% of it lies on its leading atom. The distortion that traps the electron costs 1.71 eV, so that its light would peak at 1.36 eV.", "Whether a charge more negative than 0 is stable isn't known, since that turns on an energy that this method can't give.", "These numbers aren't settled, and are only for information. The charges that came out stable are +1 and −1. With the Fermi level at the valence-band top, the formation energy came out at 2.26 eV or less at a charge of 0 and 5.37 eV at −1. A bound isn't a run's energy, but that of the next charge with a weakly bound carrier added. Counted from the valence-band top, the runs put the level (+1/−1) at 3.64 eV.", "O₂ is taken as no richer than at 1000 K and 1 bar, and all else is at 0 K. With the Fermi level less than 1.91 eV above the valence-band top its energy is below zero, so it would form until it had pushed the Fermi level back.", "Only the nearest neighbours are listed, so longer bonds may be left out. HSE06 often makes so wide a gap too narrow, by a few tenths of an eV or, in the widest, by over 2 eV, so levels may lie further from one edge or both than is given, and one just inside the true gap may be missed. The edges' error also passes into the formation energies of charged states, and of those with a shallow or localised carrier."]}, "run_times": {"this_property": ["Our DFT code, r²SCAN single point, 5 runs: from 6 s (11 atoms, 100 k-points) to 2.5 min (99 atoms, 1 k-point, spin-polarised) on 4 vCPUs (Intel Xeon), summing to 5.5 min.", "Our DFT code, HSE06 single point with band energies (11 atoms, 49 k-points, bands at 1 k-point): 10 s on 16 vCPUs (AMD EPYC).", "Our DFT code, r²SCAN single point with band energies (11 atoms, 144 k-points, bands at 4 k-points): 5 s on 4 vCPUs (Intel Xeon 6975P-C).", "Our DFT code, r²SCAN DFPT Γ-point phonons, permittivity and Born charges with their ground state (11 atoms, 100 k-points, further k-points of its own for the field's response): 15 s on 16 vCPUs (AMD EPYC).", "pydefect, finite-size charge corrections, 14 runs: 1 to 4 s each on 4 vCPUs (AMD EPYC), summing to 35 s.", "Its runs, timed or not, include those on the perfect crystal, and any on an element, but not those behind its hull of competing phases."]}}